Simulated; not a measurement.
{"formula": "CaNpF6", "space_group": "Fm-3m", "property": "refractive index and optical absorption", "method": {"name": "r²SCAN by independent particles, moved to HSE06's gap, without excitons, local fields, phonons or spin–orbit coupling", "program": "dft", "known_error": "We have no test on magnets, and in our tests on 54 other crystals with direct gaps over 1.2 eV, it missed the refractive index measured below the gap by 3% on average."}, "notes": ["Spin–orbit coupling, which is left out, splits a partly filled f shell, and may change the gap and this spectrum markedly.", "The onsets share the error of HSE06's gap. We have no test on such magnets, and in our tests on four magnetic dioxides of actinides HSE06 missed the measured gap by 0.3 eV on average.", "The remaining notes are on the crystal's structure and ground state.", "A partly filled 5f shell has several states in r²SCAN, and a calculation can end in one that is up to 0.1 eV per atom above the lowest, with another gap and another ranking of the magnetic orders.", "The ground state's moments on neptunium are the spins alone, without the orbital moments that spin–orbit coupling brings. The real moments on neptunium, and their order, may be quite different, or they may vanish.", "r²SCAN puts the filled 5f levels of neptunium too high and the empty ones too low, so the real gap may be much wider than r²SCAN's, as it was by 1.5 to 2 eV in our tests of three dioxides.", "With spin–orbit coupling a gap in r²SCAN is usually too narrow, so it needn't be nearer the real one than the gap without.", "r²SCAN can choose the wrong magnetic order, or give one to a crystal that really has none."], "caution": "Some of these results are doubtful; see the notes after them.", "values": {"refractive_index_at_long_wavelengths": 1.38, "electronic_permittivity": 1.91, "refractive_index_at_589_nm": 1.39, "abbe_number": 76, "onset_of_direct_absorption_at_1_per_μm_eV": 7.9, "onset_above_band_gap_eV": 3.66, "onset_of_direct_absorption_at_10_per_μm_eV": 7.95, "direct_absorption_at_589_nm_per_μm": 0, "efficiency_of_an_ideal_solar_cell_0.5_μm_thick_by_direct_absorption_percent": 0.0}, "structure": {"cell": {"a": 8.844}, "sites": [["Ca", "4a", 0, 0, 0], ["Np", "4b", 0.5, 0.5, 0.5], ["F", "24e", 0.2546, 0, 0]], "relaxed_in": "r²SCAN", "starting_structure": "a calculated one from the Open Quantum Materials Database"}, "ground_state": {"method": "r²SCAN", "program": "dft", "energy_above_hull_meV_per_atom": 72, "magnetic_order": "ferromagnetic", "kind_of_order_is_decided_in_this_method": false}, "notes_on_the_results": {"notes": ["Every transition is moved up by 2.17 eV, which makes the least direct gap 4.26 eV, as in HSE06. That is also its band gap, to within 0.02 eV.", "The transition across r²SCAN's least direct gap, at L, is forbidden or nearly so: its Kane energy 2|p|²/m is under 0.01 eV. No transition at that point up to 3.0 eV higher has a mean Kane energy of 1 eV.", "Direct absorption that is under 1 per μm, but can still matter in a thick piece, begins at the least direct gap of 4.26 eV.", "Up to 11 eV, the mean ε₂, smoothed by 0.1 eV, has 5 peaks, of which the lowest in energy and the most prominent are 0.44 at 8.0 eV, 1.4 at 8.7 eV, 1.6 at 9.5 eV and 1.1 at 10.4 eV.", "The shift exceeds the gap that it corrects, so the strength of the absorption near the edge is uncertain. Where that absorption is strong, the index is uncertain too, even at long wavelengths. In a magnet one shift for all transitions is crude, and those within an ion's own shell, which colour many such crystals, are missing. With Np, spin–orbit coupling could lower the edge by anything from almost nothing to about 1.2 eV, and no value from this spectrum is corrected for that. If p, d or f levels of Np form a band edge, spin–orbit coupling mixes them, which can brighten a weak or forbidden transition, though not one that parity forbids. r²SCAN misplaces the f levels of Np, so the transitions from or to them are unreliable.", "The remaining notes are on the crystal's structure and ground state.", "The crystal lies 72 meV per atom above another structure of this formula, one from our own calculations in space group Pmn2_1.", "The magnetic order is undecided, since the lowest states are too close to rank with confidence."]}, "run_times": {"this_property": ["HSE06 single point, 2 runs (8 atoms, 4×4×4 k-mesh, spin-polarised): 29 to 34 s each on 16 vCPUs (Intel Xeon).", "PBEsol+U single point, 3 runs (8 atoms, 16 k-points, spin-polarised): 5 to 9 s each on 4 vCPUs (Intel Xeon), summing to 21 s.", "PBEsol+U search for the lowest filling of the orbitals (8 atoms, 16 k-points, spin-polarised, light settings): 49 s on 4 vCPUs (Intel Xeon).", "r²SCAN single point with independent-particle optics, 2 runs (8 atoms, 6×6×6 k-mesh, spin-polarised): 27 s (1 k-point for the optics, 31 empty bands) and 2.6 min (51 empty bands, k·p interpolation between the k-points) on 4 vCPUs (Intel Xeon).", "Together these used 34 vCPU-minutes."]}}